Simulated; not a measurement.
{"formula": "Cs3Er2NpS6", "space_group": "C2/m", "property": "effective masses", "method": {"name": "r²SCAN+rVV10 without spin–orbit coupling or phonons, as the bare bands' conductivity masses, averaged over each edge's carriers at 300 K", "program": "Our DFT code and BoltzTraP2 26.3.1"}, "notes": ["A carrier's mass is the harmonic mean over directions.", "The distance to the next band is the least at one k-point, among the states within 0.1 eV of the edge.", "Real 4f levels, which are left out, can lie within the gap, and then take the place of a band edge.", "The moments are held in their order, which a real crystal may have lost at 300 K. Another order, even of nearly the same energy, can halve or double a heavy mass.", "Values are capped at 50 mₑ. A heavier mass is only rough, and the interpolation's noise can make it far too light.", "In reality an actinide's 5f bands are much changed by spin–orbit coupling and by correlation, which are left out, so the figures for any edge that is made of them are only a rough guide.", "The remaining notes are on the crystal's structure and ground state.", "Er is calculated as trivalent, with its 4f electrons held in the core, so their moment and levels are left out. Its PAW file is pslibrary's, regenerated with an added f projector that was set by agreement with VASP.", "A partly filled 5f shell has several states in r²SCAN, and a calculation can end in one that is up to 0.1 eV per atom above the lowest, with another gap and another ranking of the magnetic orders.", "The ground state's moments on neptunium are the spins alone, without the orbital moments that spin–orbit coupling brings. The real moments on neptunium, and their order, may be quite different, or they may vanish.", "r²SCAN puts the filled 5f levels of neptunium too high and the empty ones too low, so the real gap may be much wider than r²SCAN's.", "r²SCAN+rVV10 can choose the wrong magnetic order, or give one to a crystal that really has none."], "caution": "Some of these results are doubtful; see the notes after them.", "values": {"electron_mass_mₑ": 0.5, "electron_masses_by_direction_mₑ": {"at 11° from a": 0.45, "along b": 0.48, "at 11° from the normal to the ab plane": 0.61}, "electron_density_of_states_mass_mₑ": 0.82, "effective_density_of_conduction_states_at_300_K_per_cm3": 1.9e+19, "distance_to_the_next_conduction_band_of_its_spin_eV": 0.03, "hole_mass_mₑ": 8.2, "hole_masses_by_direction_mₑ": {"along b": 3.8, "along a": 10, "normal to the ab plane": "over 50"}, "hole_density_of_states_mass_mₑ": 7.1, "effective_density_of_valence_states_at_300_K_per_cm3": 4.8e+20, "distance_to_the_next_valence_band_of_its_spin_eV": 0.0}, "structure": {"cell": {"a": 7.054, "b": 12.217, "c": 8.347, "beta": 106.36}, "sites": [["Cs", "2a", 0, 0, 0], ["Cs", "4g", 0, 0.3343, 0], ["Er", "4h", 0, 0.1667, 0.5], ["Np", "2d", 0, 0.5, 0.5], ["S", "4i", 0.2179, 0, 0.6821], ["S", "8j", 0.2323, 0.3286, 0.6826]], "relaxed_in": "r²SCAN+rVV10", "starting_structure": "a calculated one from the Alexandria database"}, "ground_state": {"method": "r²SCAN+rVV10", "program": "our DFT code", "energy_above_hull_meV_per_atom": 6, "magnetic_order_without_4f_moments": "antiferromagnetic"}, "notes_on_the_results": {"notes": ["Holes: 3.80 mₑ along b, 10.3 along a and 140 normal to the ab plane, with a harmonic mean of 8.16. Their density-of-states mass, with all bands and valleys, is 7.12 mₑ. At the edge's own wavevector, the next band of its spin lies 0.05 eV lower. Among the states within 0.1 eV of the edge, that vertical distance falls to zero.", "The gap of these bands, 0.93 eV, is well under HSE06's, 1.81, so their edges may be other states than the real ones, or have other shapes.", "The magnetic cell is twice as large as the crystal's primitive cell. That folds the bands, so the next band can be the same one, brought from another wavevector.", "The remaining notes are on the crystal's structure and ground state.", "A further run in VASP shows that spin–orbit coupling may open, close or invert a gap in the ground state."], "on_the_method": {"known_error": "We have no test on magnets or on bands as narrow as its holes', whose masses depend strongly on the functional, and whose real carriers often hop as small polarons."}}, "run_times": {"this_property": ["Our DFT code, r²SCAN+rVV10 single point with band energies, 6 runs (24 atoms, 64 k-points, spin-polarised): from 10 min (bands at 32 k-points) to 20 min (bands at 255 k-points) on 16 vCPUs (Intel Xeon), summing to 87 min.", "BoltzTraP2, band interpolation and Boltzmann transport (24 atoms, 14 bands, 577 irreducible k-points): 16 s on 4 vCPUs (AMD EPYC).", "Together these used 23 vCPU-hours."]}}